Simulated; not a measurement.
{"formula": "Rh2O3", "space_group": "R-3c", "property": "quasiparticle band gap", "method": {"name": "G₀W₀ from r²SCAN, without phonons or spin–orbit coupling, but for the values that name the coupling", "program": "dft", "known_error": "In our tests on nine compounds of Fe, Co, Ni, Ru or Pt without moments, whose gaps are under 3 eV, G₀W₀ from r²SCAN missed the measured gap by 0.25 eV on average, and was usually too wide."}, "notes": ["For the gap with spin–orbit coupling, each band edge is moved as the coupling moves it in r²SCAN.", "The DFT code gives the quasiparticle levels, and our own scripts extrapolate them in plane waves and k-points and interpolate them onto a denser mesh of k-points.", "Coordinates of k are in the reciprocal axes of the conventional cell.", "The remaining notes are on the crystal's structure and ground state.", "A real form can lie above another if it is made at high pressure or temperature. DFT can also misrank two forms, as r²SCAN puts rutile above anatase, and hcp Co above bcc."], "values": {"band_gap_eV": 1.62, "gap_type": "indirect", "valence_top_at": "Γ", "conduction_bottom_at": "zone-boundary point k = (0, 0.5, 1)", "least_direct_gap_eV": 1.8, "least_direct_gap_at": "near k = (0, 0.27, 0.36)", "numerical_error_eV": 0.06, "quasiparticle_weight_at_valence_top": 0.7, "quasiparticle_weight_at_conduction_bottom": 0.71, "gap_between_the_same_states_in_r²SCAN_eV": 0.98, "gap_between_the_same_states_with_bare_exchange_eV": 10.8, "band_gap_with_spin_orbit_eV": 1.62, "least_direct_gap_with_spin_orbit_eV": 1.79}, "measured": ["Measured: band gap 1.4 eV (I).", "Measured on Rh2O3 (III, Pbca): band gap 1.2 eV.", "Measured: optical gap 1.22 eV (Rh2O3-I, corundum, indirect, weak transition near 830 nm, reflectance)."], "structure": {"cell": {"a": 5.139, "c": 13.878}, "sites": [["Rh", "12c", 0, 0, 0.151], ["O", "18e", 0.2998, 0, 0.25]], "relaxed_in": "r²SCAN", "starting_structure": "a calculated one from the Materials Project"}, "ground_state": {"method": "r²SCAN", "program": "dft", "energy_above_hull_meV_per_atom": 7, "band_gap_eV": 0.98, "magnetic_order": "none"}, "notes_on_the_results": {"notes": ["On 128 k-points, with the screening and the empty bands cut off at 100 eV, G₀W₀'s gap is an unconverged 1.46 eV. Extrapolating the mesh, from 64 and 128 points, changes that by 0.00 eV. Extrapolating the basis, by runs with harder PAW files and cutoffs of up to 400 eV on a coarser mesh, and by a remainder that is fitted to higher cutoffs in small cells, changes it by +0.16 eV. The numerical error is about ±0.06 eV, mostly from the basis.", "Spin–orbit coupling changes r²SCAN's gap by under 0.02 eV.", "The remaining notes are on the crystal's structure and ground state.", "The crystal lies 7 meV per atom above another structure of this formula, one from the Materials Project in space group Pbca."]}, "run_times": {"this_property": ["G₀W₀@r²SCAN quasiparticle energies with their ground state, 5 runs (10 atoms): from 4 s (4 k-points, 292 bands, 100 eV screening cutoff) to 34 s (4 k-points, 1,974 bands, 400 eV screening cutoff) on 4 vCPUs (AMD EPYC), summing to 75 s.", "G₀W₀@r²SCAN quasiparticle energies with their ground state (10 atoms, 128 k-points, 292 bands, 100 eV screening cutoff): 8 s on 16 vCPUs (AMD EPYC).", "r²SCAN single point with band energies, 2 runs (10 atoms, 6×6×6 k-mesh): 5 s (bands at 21 k-points) and 5 s (bands at 1 k-point) on 4 vCPUs (AMD EPYC).", "r²SCAN+SOC single point with band energies (10 atoms, 162 k-points, with a search for the band edges over many further k-points): 7 s on 16 vCPUs (AMD EPYC).", "Together these used 9.7 vCPU-minutes."]}}